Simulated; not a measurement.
{"formula": "SrMoF5", "space_group": "C2/c", "property": "phonon spectrum", "method": {"name": "harmonic phonons by finite displacements in r²SCAN+U", "program": "The DFT code for the forces and phonopy 4.13 for the interpolation, with our own scripts for the force constants and sums", "known_error": "In our tests of r²SCAN on magnetic insulators, mostly with a U, the highest optical frequency at Γ, without any longitudinal shift, was typically 1% from the measured one and at worst 35% (17 crystals), and the entropy, which lacks the spins' part, up to 22% too low (4)."}, "notes": ["The force constants are from frozen waves at 6 distinct wavevectors, on a superlattice that is at least 11 Å across.", "The LO–TO splitting is from Born charges and ε∞ found by perturbation theory with PBEsol+U, on the crystal as relaxed in PBEsol+U, with a U of 4.38 eV on Mo, so the longitudinal modes and the highest frequency are less sure than the rest.", "The optical frequencies at Γ are without the shift of the longitudinal modes.", "The sums over the modes are given whether or not the crystal survives to each temperature, and leave out anharmonicity, thermal expansion and the spins' part.", "An instability between the calculated wavevectors could be missed, as could a weak one to a uniform strain.", "The Debye temperature is that of a Debye spectrum with the same mean frequency, and can lie far from the usual one, which rests on the sound waves.", "The dispersion's lines are in the reciprocal axes of the conventional cell, and run from Γ up to the wave that doubles the primitive cell. A point with * is interpolated, which is least sure for the lowest branches, and can make a real mode imaginary. At ζ = 0 the longitudinal modes have their shift for that direction.", "Wavevectors q are in the reciprocal axes of the conventional cell.", "The remaining notes are on the crystal's structure and ground state.", "The gap in r²SCAN+U may be too narrow, but a U on Mo or W can also open a gap in a crystal that is really a metal.", "r²SCAN+U can choose the wrong magnetic order, or give one to a crystal that really has none."], "caution": "The crystal's structure or ground state is in some doubt; see the notes after the results.", "structure": {"cell": {"a": 9.641, "b": 6.959, "c": 8.064, "beta": 114.65}, "sites": [["Sr", "4e", 0, 0.4585, 0.25], ["Mo", "4a", 0, 0, 0], ["F", "4e", 0, 0.0852, 0.25], ["F", "8f", 0.0093, 0.2951, 0.9726], ["F", "8f", 0.231, 0.0209, 0.6187]], "relaxed_in": "r²SCAN+U (U = 2.7 eV on Mo)", "starting_structure": "a guess, made by putting other elements into a known structure and scaling its cell"}, "values": {"has_imaginary_modes": false, "highest_frequency_cm-1": 612, "optical_frequencies_at_gamma_cm-1": [41, 45, 55, 97, 99, 108, 119, 120, 142, 150, 151, 160, 165, 169, 180, 182, 188, 193, 196, 198, 199, 217, 221, 238, 241, 247, 262, 265, 356, 433, 436, 455, 463, 472, 493, 496, 527, 557, 580], "highest_longitudinal_frequency_at_gamma_cm-1": 612, "frequencies_at_zone_boundary_cm-1": {"q = (1, 0, 0)": [28, 35, 45, 58, 59, 79, 90, 95, 111, 120, 124, 139, 147, 150, 152, 155, 164, 164, 170, 190, 190, 193, 197, 215, 220, 221, 237, 242, 263, 268, 278, 357, 434, 440, 455, 472, 495, 496, 508, 526, 572, 580], "q = (1/2, 1/2, 0)": [31, 58, 59, 68, 68, 80, 93, 94, 99, 107, 120, 140, 143, 144, 155, 156, 164, 167, 181, 186, 193, 201, 211, 211, 229, 235, 237, 242, 248, 264, 286, 344, 438, 452, 459, 473, 474, 493, 512, 558, 576, 580], "q = (0, 0, 1/2)": [49, 49, 59, 59, 67, 67, 90, 90, 106, 106, 132, 132, 146, 146, 169, 169, 177, 177, 184, 184, 187, 187, 206, 206, 221, 221, 233, 233, 254, 254, 324, 324, 436, 436, 458, 458, 492, 492, 539, 539, 579, 579], "q = (1/2, 1/2, 1/2)": [51, 66, 67, 73, 73, 81, 94, 97, 102, 111, 129, 131, 135, 141, 160, 161, 167, 174, 181, 182, 195, 200, 202, 212, 219, 221, 239, 246, 255, 260, 309, 311, 438, 442, 467, 474, 493, 494, 528, 543, 574, 579], "q = (1, 0, 1/2)": [57, 57, 67, 67, 73, 73, 111, 111, 116, 116, 127, 127, 137, 137, 154, 154, 156, 156, 175, 175, 189, 189, 208, 208, 222, 222, 250, 250, 256, 256, 317, 317, 437, 437, 464, 464, 495, 495, 525, 525, 582, 582]}, "dispersion_cm-1": {"(ζ, 0, 0)": {"ζ = 0": [0, 0, 0, 41, 45, 55, 97, 99, 109, 119, 120, 142, 150, 151, 160, 165, 169, 180, 188, 193, 196, 196, 198, 210, 217, 221, 238, 241, 249, 262, 265, 356, 434, 436, 455, 463, 472, 496, 527, 557, 580, 612], "ζ = 1/2*": [20, 23, 38, 60, 63, 69, 92, 96, 106, 108, 124, 133, 139, 158, 162, 166, 171, 172, 177, 182, 190, 195, 199, 212, 221, 235, 240, 245, 247, 262, 267, 358, 434, 439, 456, 469, 471, 498, 516, 541, 583, 597], "ζ = 1": [28, 35, 45, 58, 59, 79, 90, 95, 111, 120, 124, 139, 147, 150, 152, 155, 164, 164, 170, 190, 190, 193, 197, 215, 220, 221, 237, 242, 263, 268, 278, 357, 434, 440, 455, 472, 495, 496, 508, 526, 572, 580]}, "(0, ζ, 0)": {"ζ = 0": [0, 0, 0, 41, 45, 55, 97, 99, 108, 119, 122, 147, 151, 160, 165, 169, 169, 180, 182, 188, 193, 196, 199, 212, 218, 221, 238, 242, 247, 262, 265, 359, 433, 455, 463, 472, 493, 496, 515, 547, 557, 580], "ζ = 1/2*": [41, 51, 63, 65, 66, 70, 94, 101, 102, 104, 128, 133, 149, 150, 154, 161, 165, 170, 177, 180, 192, 195, 202, 213, 216, 228, 235, 245, 263, 267, 285, 345, 437, 451, 458, 474, 494, 504, 513, 533, 571, 577], "ζ = 1": [28, 35, 45, 58, 59, 79, 90, 95, 111, 120, 124, 139, 147, 150, 152, 155, 164, 164, 170, 190, 190, 193, 197, 215, 220, 221, 237, 242, 263, 268, 278, 357, 434, 440, 455, 472, 495, 496, 508, 526, 572, 580]}, "(0, 0, ζ)": {"ζ = 0": [0, 0, 0, 41, 45, 55, 99, 100, 118, 119, 120, 142, 150, 151, 160, 165, 171, 180, 184, 188, 193, 196, 198, 202, 217, 221, 238, 241, 247, 265, 293, 356, 436, 436, 455, 463, 485, 496, 527, 557, 565, 580], "ζ = 1/4*": [29, 37, 43, 52, 58, 61, 87, 96, 109, 120, 129, 132, 141, 157, 165, 172, 174, 178, 179, 184, 188, 197, 199, 210, 211, 224, 235, 243, 245, 262, 303, 346, 436, 436, 456, 462, 488, 495, 531, 550, 572, 581], "ζ = 1/2": [49, 49, 59, 59, 67, 67, 90, 90, 106, 106, 132, 132, 146, 146, 169, 169, 177, 177, 184, 184, 187, 187, 206, 206, 221, 221, 233, 233, 254, 254, 324, 324, 436, 436, 458, 458, 492, 492, 539, 539, 579, 579]}}, "density_of_states": {"bin_width_cm-1": 40, "percent_of_modes": [1, 11, 12, 12, 16, 12, 8, 2, 2, 0, 3, 7, 6, 3, 5, 0]}, "mean_frequency_cm-1": 243, "mean_frequency_by_element_cm-1": {"Sr": 146, "Mo": 235, "F": 265}, "debye_temperature_of_the_mean_frequency_K": 467, "widest_gap_cm-1": 74, "branch_groups": [{"branches": 32, "range_cm-1": [0, 359], "kinetic_energy_percent": {"F": 66, "Sr": 19, "Mo": 15}}, {"branches": 10, "range_cm-1": [433, 612], "kinetic_energy_percent": {"F": 88, "Mo": 12}}], "zero_point_energy_meV_per_atom": 45.3, "vibrational_free_energy_meV_per_atom": {"50 K": 45, "100 K": 41, "200 K": 26, "298 K": 1, "600 K": -116, "1000 K": -330}, "vibrational_entropy_J_per_K_mol_atoms": {"50 K": 3.2, "100 K": 9.5, "200 K": 20.4, "298 K": 28.6, "600 K": 44.7, "1000 K": 57.1}, "isochoric_heat_capacity_J_per_K_mol_atoms": {"50 K": 5.9, "100 K": 12.5, "200 K": 18.9, "298 K": 21.6, "600 K": 24.0, "1000 K": 24.6}, "isochoric_specific_heat_at_298_K_J_per_g_K": 0.543, "mean_on_site_force_constant_N_per_m": {"Sr": 131, "Mo": 439, "F": 110}, "rms_displacement_along_one_axis_at_298_K_Å": {"Sr": 0.094, "Mo": 0.085, "F": 0.163}, "rms_displacement_along_one_axis_at_0_K_Å": {"Sr": 0.041, "Mo": 0.036, "F": 0.075}, "rms_displacement_by_axis_at_298_K_Å": {"Sr": {"a": 0.089, "b": 0.097, "c": 0.099}, "Mo": {"a": 0.083, "b": 0.088, "c": 0.082}, "F": {"a": 0.161, "b": 0.163, "c": 0.166}}}, "ground_state": {"method": "r²SCAN+U", "program": "dft", "energy_above_hull_meV_per_atom": 25, "magnetic_order": "antiferromagnetic"}, "notes_on_the_results": {"notes": ["The zone's boundary is listed only where a wave doubles the cell. The softest mode there has 36% of its kinetic energy on Sr, 35% on Mo and 29% on F, and moves the atoms mostly along c.", "The forces are those of its calculated antiferromagnetic order at 0 K.", "The remaining notes are on the crystal's structure and ground state.", "In rougher runs, whose k-points may differ, another magnetic order lies only 2.3 meV per Mo above the one that is given, and has a gap in r²SCAN+U that is about 0.5 eV narrower."]}, "run_times": {"this_property": ["r²SCAN+U single point, 108 runs (spin-polarised): from 10 s (14 atoms, 4×4×4 k-mesh) to 48 s (28 atoms, 32 k-points) on 16 vCPUs, summing to 43 min.", "PBEsol+U single point (14 atoms, 45 k-points, spin-polarised): 9 s on 4 vCPUs (AMD EPYC).", "PBEsol+U single point (14 atoms, 180 k-points, spin-polarised): 14 s on 16 vCPUs (AMD EPYC).", "PBEsol+U relaxation (14 atoms, 45 k-points, spin-polarised, 5 steps): 11 s on 16 vCPUs (AMD EPYC).", "PBEsol+U single point with band energies, 2 runs (14 atoms, 180 k-points, spin-polarised): 18 s (bands at 51 k-points) and 22 s (bands at 180 k-points) on 16 vCPUs (AMD EPYC).", "PBEsol+U DFPT permittivity and Born charges with their ground state (14 atoms, 45 k-points, further k-points of its own for the field's response, spin-polarised): 69 s on 16 vCPUs (Intel Xeon).", "phonopy, phonon spectrum and thermal properties from given force constants (14 atoms): 3 s on 4 vCPUs (AMD EPYC).", "phonopy, phonon density of states from given force constants (14 atoms): 2 s on 4 vCPUs (AMD EPYC).", "phonopy, phonon dispersion from given force constants (14 atoms): 2 s on 4 vCPUs (AMD EPYC).", "Together these used 12 vCPU-hours."]}}